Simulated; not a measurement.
{"formula": "TaWMo2", "space_group": "P4/mmm", "property": "orbital make-up of the electronic states", "method": {"name": "r²SCAN, with Löwdin's projections of the states", "program": "our DFT code", "known_error": "In our tests on 61 crystals, our DFT code and VASP agreed within 0.05 eV on a centre and 1 point on a share nine times in ten, but another choice of orbitals often changes a share by 10 to 60% of itself, and typically moves a centre by 0.1 eV, or by 0.3 for an early metal's d and 0.7 for a metal's p."}, "notes": ["Our DFT code projects the states on free atoms' orbitals, made orthogonal by Löwdin's method, and our own script averages over energy, so counts and shares are approximate.", "A shell's centre is the mean energy of the middle 80% of its filled states, over all its element's atoms, and its marks are the means around their 10% and 90% points. Its count includes its share of the bonds, so a formally empty shell has one too.", "Energies are from the Fermi level, and states are counted down to −17 eV. A shell may have gaps between its marks, so its centre is a mean and needn't be a level. Weight in a distant band can pull a mark far out, and the centre too.", "Densities of states are of both spins, and are converged to about 5%, except beside narrow peaks and in dips. Those at the Fermi level are averaged over about 0.1 eV, so beside a steep edge they take in its tail.", "The rest of the states lies in shells that aren't named, such as most elements' outer s, or in no orbital, as between the atoms. Most metals' empty p shells aren't projected on, so their neighbours' counts and shares take in part of that weight.", "These states are calculated without spin–orbit coupling, which would split Ta 5d and W 5d."], "values": {"filled_shells": {"Ta 5d": {"electrons_per_atom": 3.9, "centre_eV": -2.37, "lower_mark_eV": -4.4, "upper_mark_eV": -0.8}, "W 5d": {"electrons_per_atom": 4.8, "centre_eV": -2.76, "lower_mark_eV": -4.6, "upper_mark_eV": -1.0}, "Mo 4d": {"electrons_per_atom": 5.3, "centre_eV": -2.5, "lower_mark_eV": -4.6, "upper_mark_eV": -0.8}}, "states_at_the_fermi_level_per_eV_per_atom": 0.43, "mean_states_per_eV_per_atom_in_ranges_from_the_fermi_level": {"−1.5 to 0 eV": 1.01, "−0.3 to 0 eV": 0.46, "0 to 0.3 eV": 0.44, "0 to 1.5 eV": 0.51}, "shares_at_the_fermi_level_percent": {"Mo 4d": 52, "Ta 5d": 15, "W 5d": 13, "the rest": 20}, "states_at_the_fermi_level_per_eV_per_atom_of_its_element": {"Ta 5d": 0.26, "W 5d": 0.22, "Mo 4d": 0.44}}, "structure": {"cell": {"a": 3.186, "c": 6.38}, "sites": [["Ta", "1a", 0, 0, 0], ["W", "1b", 0, 0, 0.5], ["Mo", "2h", 0.5, 0.5, 0.2552]], "relaxed_in": "r²SCAN", "starting_structure": "a calculated one from the Open Quantum Materials Database"}, "ground_state": {"method": "r²SCAN", "program": "our DFT code", "energy_above_hull_meV_per_atom": 4, "magnetic_order": "none"}, "notes_on_the_results": {"notes": ["Within 1.5 eV of the Fermi level the density of states, per eV and atom and averaged over about 0.1 eV, is highest (1.82) at −1.30 eV. Within 1.5 eV of the Fermi level it is lowest (0.30) at +0.75 eV."]}, "run_times": {"this_property": ["Our DFT code, r²SCAN single point with density of states (4 atoms, 726 k-points, 4,851-point k-mesh for the density of states): 20 s on 4 vCPUs (AMD EPYC)."]}}